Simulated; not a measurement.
{"formula": "Pd12PtCu3", "space_group": "P4/mmm", "property": "relaxed structure and formation energy", "method": {"name": "r²SCAN", "program": "dft", "known_error": "On alloys and other crystals with few anions or none in our tests, it missed measured formation enthalpies by 0.05 eV per atom and volumes by 1.5% on average. Its competing phases and elements may have used any of our builds. Put on one zero, their energies agreed within 0.13 meV per atom in nine of ten, but about one magnetic run in fifty ended in another state."}, "notes": ["A learned potential took the relaxation's first steps, and DFT finished it. No distortion of lower symmetry was looked for, except any that an order of spins or orbitals brings, so the crystal may be unstable against one.", "The values with spin–orbit coupling rest on a further run, with no atom moved and the spins started along c. All the others leave it out.", "The hull is built from a list of measured and predicted phases of these elements, in the same method. Most of those were relaxed by a learned potential and then loosely by DFT, which in a few left the potential's cell as it was.", "In our tests the cohesive energies of 22 transition metals missed by 0.4 eV per atom on average, and a compound carries its elements' errors in proportion.", "The states at the Fermi level are averaged over about 0.1 eV.", "A label such as Pd1 counts that element's sites, in the structure's order.", "The formation energy is relative to fcc Pd (ferromagnetic in r²SCAN, unlike the real metal; the moments lower that metal by about 10 meV per Pd atom), fcc Pt and fcc Cu.", "Our list of phases has no other structure of this formula, so none was compared.", "The magnetic orders were compared without spin–orbit coupling, which is strong on Pt, and can change which is lowest."], "caution": "Some of these results are doubtful; see the notes after them.", "values": {"formation_energy_eV_per_atom": -0.046, "energy_above_hull_meV_per_atom": 10, "cohesive_energy_eV_per_atom": 4.21, "band_gap_eV": 0.0, "states_at_fermi_level_per_eV_per_atom": 1.15, "unenhanced_sommerfeld_coefficient_mJ_per_K2_per_mol_of_atoms": 2.71, "density_g_per_cm3": 12.01, "volume_Å3_per_atom": 14.37, "magnetic_order": "ferromagnetic", "kind_of_order_is_decided_in_this_method": false, "net_moment_μB_per_formula_unit": 2.83, "formation_energy_with_spin_orbit_eV_per_atom": -0.048, "band_gap_with_spin_orbit_eV": 0.0, "states_at_fermi_level_with_spin_orbit_per_eV_per_atom": 1.23, "dimensions_of_bonding": 3, "is_polar": false, "nearest_neighbours_Å": {"Pd–Cu": 2.71, "Pd–Pd": 2.71, "Pd–Pt": 2.73}, "neighbours": {"Pd1": "4 Pt at 2.73 Å and 8 Pd at 2.78 Å [cuboctahedron]", "Pd2, Pd3 and Pd5": "8 Pd at 2.71 to 2.73 Å and 4 Cu at 2.71 to 2.73 Å [cuboctahedron]", "Pd4": "2 Cu at 2.71 Å, 8 Pd (2 at 2.72, 4 at 2.73 and 2 at 2.78 Å) and 2 Pt at 2.78 Å [cuboctahedron]", "Pt": "12 Pd (4 at 2.73 and 8 at 2.78 Å) [cuboctahedron]", "Cu1 and Cu2": "12 Pd at 2.71 to 2.73 Å [cuboctahedron]"}, "shortest_distances_of_other_pairs_Å": {"Cu–Cu": 3.8, "Pt–Pt": 3.86, "Pt–Cu": 3.9}, "lowest_mixture_of_other_formulas": [{"formula": "Pd6PtCu", "space_group": "Fm-3m", "share_of_atoms": 0.5, "formation_energy_eV_per_atom": -0.051, "structure_is_from": "OQMD"}, {"formula": "PdCu", "space_group": "Pm-3m", "share_of_atoms": 0.25, "formation_energy_eV_per_atom": -0.124, "structure_is_from": "the Materials Project"}, {"formula": "Pd", "share_of_atoms": 0.25}], "energy_above_that_mixture_meV_per_atom": 10}, "structure": {"cell": {"a": 3.862, "c": 15.409}, "sites": [["Pd", "1a", 0, 0, 0], ["Pd", "1b", 0, 0, 0.5], ["Pd", "2g", 0, 0, 0.2536], ["Pd", "4i", 0, 0.5, 0.1297], ["Pd", "4i", 0, 0.5, 0.3767], ["Pt", "1c", 0.5, 0.5, 0], ["Cu", "1d", 0.5, 0.5, 0.5], ["Cu", "2h", 0.5, 0.5, 0.2533]], "relaxed_in": "r²SCAN", "before_relaxation": {"source": "a calculated one from the Alexandria database", "space_group": "P4/mmm", "cell": {"a": 3.901, "c": 15.638}, "sites": [["Pd", "1a", 0, 0, 0], ["Pd", "1b", 0, 0, 0.5], ["Pd", "2g", 0, 0, 0.2535], ["Pd", "4i", 0, 0.5, 0.1296], ["Pd", "4i", 0, 0.5, 0.3766], ["Pt", "1c", 0.5, 0.5, 0], ["Cu", "1d", 0.5, 0.5, 0.5], ["Cu", "2h", 0.5, 0.5, 0.2533]]}}, "notes_on_the_results": {"notes": ["The relaxed crystal is itself among the listed phases, one from Alexandria.", "The magnetic order is undecided, since the lowest states are too close to rank with confidence. DFT often gives a metal weak moments that the real one lacks, so this one's may not be real.", "Spin–orbit coupling takes its largest spin moment from 0.35 to 0.20 μB."]}, "run_times": {"relaxation_and_ground_state": ["The learned potential PET-MAD, first guess at the structure, which DFT may not use (16 atoms): 13 s on 4 vCPUs (AMD EPYC).", "r²SCAN single point, 10 runs (16 atoms): from 15 s (36 k-points, spin-polarised) to 95 s (196 k-points, spin-polarised, light settings) on 4 vCPUs (Intel Xeon), summing to 7.8 min.", "r²SCAN single point, 5 runs (spin-polarised): from 13 s (16 atoms, 256 k-points, light settings) to 88 s (32 atoms, 576 k-points) on 16 vCPUs, summing to 3.8 min.", "r²SCAN relaxation, 4 runs (spin-polarised): from 21 s (16 atoms, 196 k-points, 4 steps) to 6.1 min (32 atoms, 576 k-points, 4 steps) on 16 vCPUs, summing to 8.1 min.", "r²SCAN single point, 3 runs (32 atoms, spin-polarised, light settings): from 2.0 min (100 k-points) to 5.4 min (128 k-points) on 16 vCPUs, summing to 12 min.", "r²SCAN single point with band energies (16 atoms, 1,152 k-points, bands at 111 k-points, spin-polarised): 44 s on 16 vCPUs (AMD EPYC).", "r²SCAN single point with density of states (16 atoms, 98 k-points, 784-point k-mesh for the density of states, spin-polarised): 16 s on 16 vCPUs (AMD EPYC).", "r²SCAN+SOC single point with density of states (16 atoms, 98 k-points, 784-point k-mesh for the density of states): 78 s on 16 vCPUs (AMD EPYC).", "Together these used 7.4 vCPU-hours."]}}